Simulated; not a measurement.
{"formula": "Co3(BO3)2", "space_group": "P2_12_12", "property": "magnetic ground state among collinear orders", "method": {"name": "r²SCAN+U (U = 2.3 eV on Co)", "program": "dft", "known_error": "On oxides and halides with a U in our tests, it told rightly whether a magnet has a net moment or is an antiferromagnet in 158 of 184, missed measured ordered moments by 0.3 μB on average, and gave an order to 10 of 11 that really have none."}, "notes": ["The moments are spins alone, and a site's is that within a sphere whose radius is about 0.4 of its atom's shortest bond.", "A label such as Co3 counts that element's sites, in the structure's order.", "The crystal's structure is within 0.1 Å of space group Pnnm.", "In our tests on oxides, the gap in r²SCAN with a U missed measured ones by 0.5 eV on average, and was about as often too wide as too narrow.", "With a U, an order of the d orbitals can distort a crystal far more than it really does."], "caution": "Some of these results are doubtful; see the notes after them.", "values": {"magnetic_order": "antiferromagnetic", "kind_of_order_is_decided_in_this_method": true, "net_moment_μB_per_formula_unit": 0.0, "site_moments_μB": {"Co3": [2.6, -2.6], "Co1": [2.62, -2.62], "Co2": [2.63, -2.63], "O3": [0.07, -0.07], "O2": [0.07, -0.07, 0.03, -0.03], "O1": [0.07, -0.07, 0.03, -0.03]}, "list_of_orders": [{"order": "the ground state's order (spins opposed in none of the Co2–Co3 pairs at 3.14 Å, half of the Co1–Co3 pairs at 3.48 Å and all of the Co1–Co2 pairs at 5.31 Å)", "energy_meV_per_magnetic_atom": -7.1}, {"order": "spins opposed in all of the Co2–Co3 pairs at 3.14 Å, all of the Co1–Co3 pairs at 3.48 Å and none of the Co1–Co2 pairs at 5.31 Å", "energy_meV_per_magnetic_atom": -6.4}, {"order": "spins opposed in all of the Co2–Co3 pairs at 3.14 Å, all of the Co1–Co3 pairs at 3.48 Å and all of the Co1–Co2 pairs at 5.31 Å", "energy_meV_per_magnetic_atom": -6.3}, {"order": "parallel spins", "energy_meV_per_magnetic_atom": 0}]}, "structure": {"cell": {"a": 4.536, "b": 5.479, "c": 8.44}, "sites": [["Co", "2a", 0, 0, 0.061], ["Co", "2a", 0, 0, 0.4321], ["Co", "2b", 0, 0.5, 0.2519], ["B", "4c", 0.0412, 0.7458, 0.7493], ["O", "4c", 0.1936, 0.793, 0.6101], ["O", "4c", 0.1993, 0.7921, 0.8871], ["O", "4c", 0.2485, 0.8177, 0.2485]], "relaxed_in": "r²SCAN+U (U = 2.3 eV on Co)", "starting_structure": "a measured one from the Crystallography Open Database"}, "measured": ["The measured magnetic order is antiferromagnetic, on a powder (quoted by Pisarev et al., arXiv:1509.00344, 2015).", "A real order can be non-collinear, or repeat over a longer distance than any of the few arrangements that are calculated."], "ground_state": {"method": "r²SCAN+U", "program": "dft", "energy_above_hull_meV_per_atom": 10}, "notes_on_the_results": {"notes": ["By their coarse meshes of k-points, the list's energies can be several meV off.", "The crystal's relaxation began in space group Pnnm with 22 atoms in the primitive cell, and didn't keep that symmetry.", "Spins are parallel out to 3.18 Å, and opposed in half of the Co1–Co3 pairs at 3.48 Å and in half of the Co2–Co3 pairs at 3.50 Å.", "This is the lowest state found from 45 collinear starts. The list's distances and energies, per Co, are from rougher runs with fewer k-points, on the structure relaxed from parallel spins. With the two compared states relaxed and with the full k-points, this state lies 7.2 meV per Co below parallel spins. The list leaves out further states, from −5.9 up.", "The electrons with a U may settle in several states, and this is the lowest that a search found in this cell. The orbitals with a U have less symmetry than the starting structure, and the atoms were free to follow. A run that starts from free atoms' orbitals, with high parallel spins, ends instead in another insulating state. Before DFT's relaxation, which may have begun from a structure that a learned potential had relaxed, that lies 7 meV per atom above the lowest state that a search of the orbitals finds."]}}